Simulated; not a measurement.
{"material": "amorphous Sb₆₀S₄₀", "family": "infrared chalcogenide glasses", "design": {"base": "S", "second": "Sb", "second_percent": 60, "third": null, "third_percent": 0, "fourth": null, "fourth_percent": 0}, "nominal_atomic_percent": {"S": 40.0, "Sb": 60.0}, "method": "One cell of this glass, which learned potentials quenched from the melt and DFT then relaxed. One cell's values scatter about the glass's. The melts were cooled under a load, which was chosen to bring six trial glasses near their measured densities. So fast a quench leaves more disorder than a real glass has, and the composition may really crystallise or unmix. VASP then calculated the cells in r²SCAN+rVV10 at one k-point, without spin. A learned potential proposes how the ions follow a strain or a field, and directions in which it slides are pinned. That can leave one cell's modulus a fifth too high. The moduli are Voigt's averages, an upper bound. Neighbours are counted within 0.4 Å of the sum of their covalent radii but not across four-membered rings, and their means are over the atoms. The mean bond length averages each kind of bond's median. The formation energy is from the elements' crystals and molecules, with no correction. The electrons' responses are plain r²SCAN's. The spectrum is of independent electrons on a finer mesh, with the empty bands raised by HSE06's shift. Tauc's line is fitted where α is 100,000 to 400,000 per cm. The index is at 1550 nm, from that spectrum alone. The index leaves out the defects' absorption, below the Tauc gap or under 0.25 eV in r²SCAN. A nearly gapless cell's index can be a fifth from the others'.", "check_against_measurements": {"summary": "Against measurements on chalcogenide films and glasses, this method's mean error, and its root-mean-square error in a change, were: density 3% low and 4% (32 cases, and 1 with no value); Young's modulus 14% low and 20% (32 cases); index 7% high and 11% (18 cases); dielectric constant κ 4% high and 24% (8 cases, and 2 with no value); Tauc gap 22% low and 29% (27 cases). Over amorphous materials of all sorts, they were 1% high and 2% for 50 bond lengths, and 1% high and 13% for 53 coordination numbers. Between like materials the Tauc gap did no better than predicting no change. There were too few cases to judge dielectric constant κ. No formation energy or thermal conductivity was compared.", "properties": {"density": {"bar": "met", "least_change_taken_as_resolved": "10%"}, "Young's modulus": {"bar": "missed, with an error in a change of 20%, against a bar of 13% and 44% for predicting no change", "least_change_taken_as_resolved": "22%"}, "refractive index": {"bar": "missed, with an error in a change of 11%, against a bar of 3.5% and 22% for predicting no change", "least_change_taken_as_resolved": "13%"}, "mean bond length": {"bar": "missed, with an error in a change of 2.7% among films, against a bar of 2% and 22% for predicting no change", "least_change_taken_as_resolved": "4%"}, "mean coordination number": {"bar": "missed, with an error in a change of 13% (15% among films), against a bar of 10% and 69% for predicting no change", "least_change_taken_as_resolved": "17%"}}, "failed": {"Tauc gap, between like materials": "an error in a change of 29%, against a bar of 9% and 24% for predicting no change"}}, "atoms_in_the_cell": {"S": 40, "Sb": 60}, "density_g_per_cm3": 5.013, "youngs_modulus_gpa": 24.93, "mean_coordination": 2.74, "mean_bond_length_angstrom": 2.665, "formation_energy_ev_per_atom": -0.079, "refractive_index": 4.216, "tauc_gap_ev": 0.692, "bulk_modulus_gpa": 21.617, "shear_modulus_gpa": 9.531, "electronic_dielectric_constant": 15.756, "hse06_gap_between_levels_at_gamma_ev": 0.892, "failures": ["It gave no ions' response. The learned potential, which proposes the ions' moves, kept sliding into other minima."], "structure_from_the_learned_potential": {"cubic_cell_side_angstrom": 14.18, "positions_angstrom": {"S": [[9.314, 10.29, 8.948], [6.491, 4.211, 12.573], [6.271, 11.854, 13.71], [10.618, 1.288, 10.482], [14.095, 1.824, 7.865], [13.287, 4.007, 10.409], [3.684, 8.829, 4.952], [0.446, 10.087, 7.561], [3.541, 13.857, 12.53], [11.152, 7.819, 13.547], [2.739, 2.78, 2.402], [6.112, 8.52, 9.275], [7.242, 1.153, 8.571], [2.001, 13.773, 3.04], [7.562, 7.62, 0.301], [7.26, 9.302, 3.877], [9.347, 10.774, 14.047], [5.75, 3.261, 5.973], [2.216, 4.016, 6.466], [12.44, 9.559, 10.624], [3.965, 6.89, 12.094], [4.783, 11.793, 3.635], [12.095, 12.529, 8.93], [3.084, 12.601, 6.684], [0.61, 8.734, 13.063], [12.128, 6.962, 7.959], [10.053, 8.667, 5.405], [8.05, 14.087, 4.78], [0.792, 12.151, 14.025], [3.667, 1.342, 8.608], [12.902, 3.309, 4.701], [0.096, 0.915, 11.877], [12.8, 7.952, 2.464], [9.971, 5.773, 2.378], [5.267, 0.457, 1.273], [6.435, 6.543, 6.429], [13.855, 2.734, 0.714], [5.308, 6.408, 2.984], [9.727, 5.09, 6.015], [1.654, 9.774, 2.066]], "Sb": [[8.012, 3.582, 8.788], [5.015, 2.653, 11.148], [8.786, 2.891, 11.518], [5.635, 12.201, 9.957], [12.668, 10.641, 4.998], [7.084, 3.221, 3.873], [3.334, 6.464, 1.236], [12.062, 10.082, 8.185], [11.354, 14.103, 7.189], [8.093, 5.971, 4.356], [8.231, 12.646, 8.713], [8.321, 8.478, 7.417], [9.605, 13.355, 11.22], [0.847, 12.48, 7.828], [10.358, 5.228, 12.791], [8.274, 5.274, 0.679], [11.175, 2.357, 3.033], [2.44, 11.735, 4.409], [7.38, 0.54, 12.492], [12.5, 14.031, 2.519], [13.785, 10.069, 0.699], [4.349, 3.814, 0.719], [7.95, 12.06, 1.421], [10.847, 11.771, 3.083], [2.637, 3.599, 12.589], [11.396, 13.718, 14.025], [0.637, 8.391, 3.87], [7.004, 10.614, 5.947], [6.411, 6.368, 11.166], [2.291, 12.691, 10.566], [8.916, 0.569, 0.782], [1.644, 1.271, 13.94], [1.447, 5.626, 3.249], [0.67, 2.031, 5.464], [12.6, 4.095, 8.052], [4.051, 0.918, 3.344], [0.841, 6.305, 13.502], [4.32, 6.419, 5.229], [1.99, 6.53, 9.462], [2.409, 9.724, 10.167], [11.508, 6.735, 5.559], [13.516, 13.332, 5.466], [9.537, 12.302, 5.582], [12.294, 2.096, 13.039], [13.265, 5.612, 1.543], [9.458, 6.369, 10.339], [6.609, 9.868, 11.37], [0.42, 5.954, 7.067], [9.299, 2.033, 5.249], [4.024, 9.292, 12.521], [5.009, 9.357, 2.912], [4.095, 12.605, 0.431], [13.888, 12.555, 11.877], [5.488, 0.961, 6.855], [4.537, 10.209, 8.159], [5.324, 4.678, 9.117], [13.67, 6.412, 10.908], [10.127, 9.051, 11.411], [2.033, 3.208, 8.774], [9.664, 8.633, 1.184]]}}, "structure_relaxed_by_dft": {"cubic_cell_side_angstrom": 14.169, "positions_angstrom": {"S": [[9.358, 10.286, 8.879], [6.773, 4.29, 12.651], [6.216, 11.687, 13.752], [10.736, 1.139, 10.549], [13.679, 1.577, 7.704], [13.176, 4.027, 10.327], [3.616, 8.861, 4.974], [0.496, 10.054, 7.533], [3.617, 13.743, 12.493], [11.139, 7.832, 13.627], [2.914, 2.814, 2.255], [6.142, 8.571, 9.239], [7.384, 1.252, 8.54], [2.072, 13.892, 3.13], [7.557, 7.485, 0.364], [7.241, 9.315, 3.741], [9.259, 10.729, 14.055], [5.645, 3.31, 6.067], [2.009, 3.669, 6.583], [12.511, 9.54, 10.618], [4.096, 6.819, 11.94], [4.761, 11.739, 3.567], [12.1, 12.498, 8.957], [3.118, 12.724, 6.72], [0.653, 8.779, 13.152], [12.036, 6.907, 7.865], [10.088, 8.666, 5.317], [7.826, 14.157, 4.761], [0.729, 12.219, 14.124], [3.762, 1.559, 8.872], [12.683, 3.413, 4.64], [0.175, 0.909, 11.88], [12.792, 7.947, 2.353], [9.982, 5.941, 2.525], [5.296, 0.382, 1.182], [6.289, 6.594, 6.429], [13.978, 2.758, 0.69], [5.124, 6.337, 3.063], [9.604, 5.135, 6.016], [1.512, 9.853, 2.238]], "Sb": [[8.244, 3.654, 8.87], [5.081, 2.564, 10.92], [8.94, 2.842, 11.573], [5.666, 12.265, 9.952], [12.426, 10.527, 4.956], [6.945, 3.268, 3.938], [3.305, 6.468, 1.134], [12.142, 10.064, 8.117], [11.577, 0.05, 7.263], [7.977, 6.049, 4.361], [8.259, 12.649, 8.696], [8.282, 8.548, 7.375], [9.633, 13.191, 11.186], [0.851, 12.477, 7.786], [10.584, 5.308, 13.005], [8.356, 5.163, 0.741], [11.026, 2.441, 2.965], [2.456, 11.826, 4.455], [7.416, 0.493, 12.377], [12.397, 14.116, 2.543], [13.683, 10.055, 0.785], [4.506, 3.883, 0.597], [7.908, 12.083, 1.43], [10.689, 11.824, 3.057], [2.797, 3.558, 12.449], [11.396, 13.809, 14.065], [0.557, 8.259, 3.908], [7.025, 10.654, 5.8], [6.647, 6.383, 11.271], [2.307, 12.684, 10.582], [8.849, 0.615, 0.725], [1.755, 1.298, 13.933], [1.411, 5.54, 3.116], [0.345, 1.884, 5.354], [12.288, 4.267, 8.028], [4.198, 0.97, 3.289], [0.814, 6.326, 13.404], [4.132, 6.43, 5.32], [2.021, 6.23, 9.264], [2.458, 9.805, 10.309], [11.444, 6.663, 5.413], [13.525, 13.12, 5.389], [9.421, 12.375, 5.553], [12.376, 2.137, 13.011], [13.231, 5.546, 1.446], [9.832, 6.25, 10.429], [6.658, 9.923, 11.349], [0.411, 5.689, 6.906], [9.191, 2.033, 5.209], [4.125, 9.206, 12.556], [4.926, 9.274, 2.894], [4.061, 12.519, 0.468], [13.902, 12.549, 11.933], [5.515, 1.024, 6.98], [4.512, 10.23, 8.233], [5.569, 4.797, 9.147], [13.648, 6.437, 10.758], [10.197, 9.033, 11.382], [1.783, 3.252, 9.04], [9.576, 8.595, 1.305]]}}, "run_times": ["melt and quench on a learned NEP in LAMMPS, and an anneal on PET-MAD-S 1.6, 6 runs (100 atoms): 838 to 1,247 s each on 4 vCPUs (AMD EPYC).", "r²SCAN+rVV10 relaxation in VASP, 6 runs (100 atoms): 512 to 1,158 s each on 16 vCPUs (AMD EPYC, Intel Xeon).", "r²SCAN response to a field in VASP, with no result, 2 runs: 4,817 to 7,685 s each on 16 vCPUs (AMD EPYC, Intel Xeon).", "r²SCAN+rVV10 elastic constants in VASP, 6 runs (100 atoms): 859 to 1,347 s each on 16 vCPUs (AMD EPYC, Intel Xeon).", "HSE06 levels in VASP, 4 runs (100 atoms): 150 to 213 s each on 16 vCPUs (AMD EPYC, Intel Xeon).", "r²SCAN optical spectrum in VASP, 4 runs (100 atoms): 359 to 629 s each on 16 vCPUs (AMD EPYC, Intel Xeon).", "r²SCAN response to a field in VASP, 2 runs (100 atoms): 1,233 to 2,987 s each on 16 vCPUs (AMD EPYC, Intel Xeon).", "r²SCAN+rVV10 force constants in VASP, with no result: 334 s on 16 vCPUs (AMD EPYC).", "r²SCAN+rVV10 force constants in VASP (100 atoms): 864 s on 16 vCPUs (AMD EPYC)."]}